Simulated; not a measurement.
{"formula": "MgZnZrO4", "space_group": "Imma", "property": "electric field gradients and quadrupole couplings", "method": {"name": "r²SCAN", "program": "dft", "known_error": "In our tests on 74 crystals, 83 quadrupole couplings of various elements lay typically 10% from the measured ones, and within 25% four times in five, though small ones can be far off."}, "notes": ["The gradients are for atoms at rest. Vzz is the tensor's principal value of largest size. A coupling is the size of eQVzz/h, for the isotope's tabulated quadrupole moment Q (Stone, IAEA, INDC(NDS)-0833, 2021). A site's number counts its element's sites in the structure's order.", "The remaining notes are on the crystal's structure and ground state.", "The gap in r²SCAN is typically 20 to 30% too narrow, by our tests."], "caution": "Some of these results are doubtful; see the notes after them.", "structure": {"cell": {"a": 6.015, "b": 6.316, "c": 8.651}, "sites": [["Mg", "4c", 0.25, 0.25, 0.25], ["Zn", "4e", 0, 0.25, 0.638], ["Zr", "4a", 0, 0, 0], ["O", "8h", 0, 0.0184, 0.2393], ["O", "8i", 0.2327, 0.25, 0.0047]], "relaxed_in": "r²SCAN", "starting_structure": "a calculated one from the Alexandria database"}, "values": {"sites": {"Mg": {"Vzz_1e21_V_per_m2": 0.69, "asymmetry": 0.32, "isotope": "25Mg", "quadrupole_coupling_size_MHz": 3.3, "highest_NQR_line_MHz": 0.97}, "Zn": {"Vzz_1e21_V_per_m2": -2.56, "asymmetry": 0.69, "Vzz_axis": "along b", "isotope": "67Zn", "quadrupole_coupling_size_MHz": 7.56, "highest_NQR_line_MHz": 2.11}, "Zr": {"Vzz_1e21_V_per_m2": -6.82, "asymmetry": 0.84, "isotope": "91Zr", "quadrupole_coupling_size_MHz": 29.0, "highest_NQR_line_MHz": 7.88}, "O1": {"Vzz_1e21_V_per_m2": 5.22, "asymmetry": 0.33, "isotope": "17O", "quadrupole_coupling_size_MHz": 3.23, "highest_NQR_line_MHz": 0.949}, "O2": {"Vzz_1e21_V_per_m2": 3.85, "asymmetry": 0.1, "isotope": "17O", "quadrupole_coupling_size_MHz": 2.38, "highest_NQR_line_MHz": 0.714}}}, "ground_state": {"method": "r²SCAN", "program": "dft", "energy_above_hull_meV_per_atom": 77, "magnetic_order": "none"}, "notes_on_the_results": {"notes": ["Where the asymmetry is near 1, Vzz's sign and axis say little."]}, "run_times": {"this_property": ["r²SCAN single point with electric field gradients (14 atoms, 6×6×6 k-mesh): 14 s on 4 vCPUs (AMD EPYC)."]}}